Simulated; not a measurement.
{"formula": "Cs5Cr2S6", "space_group": "P1", "property": "Bader charges", "method": {"name": "r²SCAN+rVV10, with Bader's analysis of the density", "program": "our DFT code", "known_error": "In our tests on over 100 crystals, our DFT code's and VASP's mean charges of an element differed by 0.01 e in the median, and by about 0.3 e at most, in perchlorates, where our DFT code's match a calculation with all the electrons."}, "notes": ["Sites are numbered by element in the order of the structure's list, and are given only where an element's atoms differ by 0.05 e or more.", "A Bader charge is not an oxidation state: in a salt it's usually smaller, and in an alloy it also counts how the atoms share the space.", "Our own script averages the atoms' charges, and gives any maximum of the density on a bond between two like atoms of a non-metal or metalloid to those atoms.", "The remaining notes are on the crystal's structure and ground state.", "r²SCAN+rVV10 can choose the wrong magnetic order, or give one to a crystal that really has none."], "caution": "The crystal's structure or ground state is in some doubt; see the notes after the results.", "values": {"mean_charges_e": {"Cs": 0.8, "Cr": 1.34, "S": -1.11}, "charges_of_unlike_sites_e": {"S1": -1.18, "S2": -1.08, "S3": -1.1, "S4": -1.16, "S5": -1.07, "S6": -1.03, "S7": -1.02, "S8": -1.13, "S9": -1.11, "S10": -1.21, "S11": -1.08, "S12": -1.19}, "mean_basin_volumes_Å3": {"Cs": 38.1, "Cr": 11.5, "S": 36.3}}, "structure": {"cell": {"a": 7.005, "b": 7.702, "c": 18.553, "alpha": 100.24, "beta": 90.03, "gamma": 117}, "sites": [["Cs", "1a", 0, 0, 0], ["Cs", "1a", 0.0098, 0.5789, 0.3006], ["Cs", "1a", 0.1261, 0.5787, 0.802], ["Cs", "1a", 0.3391, 0.2568, 0.2002], ["Cs", "1a", 0.4136, 0.8143, 0.0179], ["Cs", "1a", 0.4751, 0.2568, 0.7008], ["Cs", "1a", 0.5526, 0.0012, 0.4989], ["Cs", "1a", 0.7461, 0.9666, 0.2738], ["Cs", "1a", 0.7789, 0.9653, 0.7751], ["Cs", "1a", 0.9554, 0.8177, 0.5143], ["Cr", "1a", 0.1756, 0.4584, 0.5777], ["Cr", "1a", 0.3278, 0.3644, 0.4262], ["Cr", "1a", 0.5932, 0.3605, 0.9259], ["Cr", "1a", 0.8318, 0.4538, 0.0734], ["S", "1a", 0.0217, 0.7523, 0.1434], ["S", "1a", 0.0248, 0.3774, 0.4549], ["S", "1a", 0.2605, 0.0737, 0.3643], ["S", "1a", 0.282, 0.7581, 0.6444], ["S", "1a", 0.3692, 0.0723, 0.8652], ["S", "1a", 0.4701, 0.4286, 0.5429], ["S", "1a", 0.5034, 0.4196, 0.0389], ["S", "1a", 0.5215, 0.597, 0.3668], ["S", "1a", 0.6285, 0.5918, 0.8677], ["S", "1a", 0.8071, 0.2313, 0.1404], ["S", "1a", 0.9072, 0.3735, 0.9514], ["S", "1a", 0.978, 0.2302, 0.6412]], "relaxed_in": "r²SCAN+rVV10", "starting_structure": "a calculated one from the Alexandria database"}, "ground_state": {"method": "r²SCAN+rVV10", "program": "our DFT code", "energy_above_hull_meV_per_atom": 36, "magnetic_order": "ferrimagnetic"}, "notes_on_the_results": {"notes": ["The remaining notes are on the crystal's structure and ground state.", "The crystal's relaxation moved far from the starting structure.", "The crystal's relaxation began in space group C2/c with 26 atoms in the primitive cell, and didn't keep that symmetry.", "Against the structure on which the magnetic orders were first compared, the lowest one's relaxation shifts atoms by up to 0.47 Å.", "Calculated moments can open a gap as narrow as this crystal's in one that is really a metal, as r²SCAN's do in TaSe₂, though a real gap may also be wider."]}, "run_times": {"this_property": ["Our DFT code, r²SCAN+rVV10 single point with Bader charges (26 atoms, 60 k-points, spin-polarised): 2.3 min on 16 vCPUs (AMD EPYC)."]}}